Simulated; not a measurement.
{"formula": "La3CoRu", "space_group": "P2_1/m", "property": "magnetic ground state among collinear orders", "method": {"name": "r²SCAN", "program": "dft", "known_error": "On metals of V to Ni other than oxides and halides in our tests, it told rightly whether a magnet has a net moment or is an antiferromagnet in 82 of 96, made strong magnets' net moments 14% too large on average, and gave moments to 13 of 22 that have no magnetic order. Its competing phases and elements may have used any of our builds. Put on one zero, their energies agreed within 0.13 meV per atom in nine of ten, but about one magnetic run in fifty ended in another state."}, "notes": ["The moments are spins alone, and a site's is that within a sphere whose radius is about 0.4 of its atom's shortest bond.", "A label such as La2 counts that element's sites, in the structure's order.", "r²SCAN puts the magnetic metals Cr, Fe and Co too low in energy beside many of their compounds, so one that has been made can seem unstable, most of all where that element is among its competing phases.", "Plain r²SCAN's moments in the antiferromagnetic metals that we tested were about right where the measured ones are large, but 1 to 2 μB too high where those are about 2 μB or less. Plain r²SCAN also gives moments, small or large, to many metals that have no magnetic order."], "caution": "Some of these results are doubtful; see the notes after them.", "values": {"magnetic_order": "antiferromagnetic", "kind_of_order_is_decided_in_this_method": false, "net_moment_μB_per_formula_unit": 0.0, "site_moments_μB": {"La2": [0.06, -0.06], "Co": [1.15, -1.15]}, "list_of_orders": [{"order": "the ground state's order (spins opposed in none of the Co–Co pairs at 2.34 Å, all at 7.15 Å and all at 8.40 Å)", "energy_meV_per_magnetic_atom": -1.2}, {"order": "spins opposed in none of the Co–Co pairs at 2.34 Å, all at 7.15 Å and none at 8.40 Å", "energy_meV_per_magnetic_atom": -0.9}, {"order": "parallel spins", "energy_meV_per_magnetic_atom": 0}, {"order": "spins opposed in none of the Co–Co pairs at 2.34 Å, none at 7.15 Å and all at 8.40 Å", "energy_meV_per_magnetic_atom": 5.8}]}, "structure": {"cell": {"a": 7.151, "b": 4.659, "c": 8.401, "beta": 114.73}, "sites": [["La", "2e", 0.0407, 0.25, 0.3591], ["La", "2e", 0.3035, 0.25, 0.9517], ["La", "2e", 0.594, 0.25, 0.6873], ["Co", "2e", 0.9876, 0.25, -0.0121], ["Ru", "2e", 0.6935, 0.25, 0.3613]], "relaxed_in": "r²SCAN", "starting_structure": "a calculated one from the Alexandria database"}, "ground_state": {"method": "r²SCAN", "program": "dft", "energy_above_hull_meV_per_atom": 82}, "notes_on_the_results": {"notes": ["By their coarse meshes of k-points, the list's energies can be several meV off.", "The magnetic order is undecided, since the lowest states are too close to rank with confidence. One of them has a net moment of 0.6 μB per formula unit, and the values are for another. Spins are parallel out to 6.99 Å, and opposed in all of the Co–Co pairs at 7.15 Å and in all at 7.44 Å. The spins form alternating (1 0 −1) layers, 6.5 Å apart.", "This is the lowest state found from 18 collinear starts. The list's distances and energies, per Co, are from rougher runs with fewer k-points, on the structure relaxed from parallel spins. With the full k-points, and relaxed only where that promised a gain, this state lies 1.9 meV per Co below parallel spins. Relaxing this order promised next to no gain, so its structure is the one to which the parallel start relaxed. The list leaves out further states, from +124 up."]}}